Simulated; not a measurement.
{"formula": "Ba2Pt3", "space_group": "Cmce", "property": "plasma frequency and Fermi velocity", "method": {"name": "r²SCAN", "program": "The DFT code and BoltzTraP2 26.3.1", "known_error": "In our tests on 28 metals, its plasma frequencies missed the measured ones by 13% in the median and were mostly too high, most of all in the magnets Fe and FeSn, at 1.7 and 2.6 times the measured."}, "notes": ["BoltzTraP2 interpolated the bands from 2574 irreducible k-points. The sums over the Fermi surface are at 300 K, without spin–orbit coupling. The plasma frequency is Drude's, unscreened. All electrons are taken to have one mean free path λ, which isn't calculated. Correlations that make electrons heavier are left out."], "values": {"plasma_frequency_eV": 2.57, "rms_fermi_velocity_1e5_m_per_s": 4.9, "resistivity_times_mean_free_path_1e-16_ohm_m2": 39.5, "lowest_plasma_frequency_eV": 1.47, "highest_plasma_frequency_eV": 3.22, "resistivity_times_mean_free_path_along_best_axis_1e-16_ohm_m2": 27.4, "resistivity_times_mean_free_path_along_worst_axis_1e-16_ohm_m2": 79.0}, "structure": {"cell": {"a": 5.546, "b": 10.624, "c": 8.568}, "sites": [["Ba", "8f", 0, 0.1559, 0.4092], ["Pt", "4a", 0, 0, 0], ["Pt", "8e", 0.25, 0.4132, 0.25]], "relaxed_in": "r²SCAN", "starting_structure": "a calculated one from the Open Quantum Materials Database"}, "ground_state": {"method": "r²SCAN", "program": "dft", "energy_above_hull_meV_per_atom": 0, "magnetic_order": "none"}, "notes_on_the_results": {"notes": ["The plasma frequency is 3.22 eV along a, 2.70 along c and 1.47 along b, with a root mean square of 2.57. On their own k-mesh, these sums have 0.27 states per eV and atom at the Fermi level.", "The resistivity times λ is 27.4 × 10⁻¹⁶ Ω m² along a, 37.5 along c and 79.0 along b, with a harmonic mean of 39.5."]}, "run_times": {"this_property": ["r²SCAN single point with band energies, 11 runs (10 atoms, 192 k-points): from 10 s (bands at 75 k-points) to 36 s (bands at 1,040 k-points) on 16 vCPUs (AMD EPYC), summing to 4.0 min.", "BoltzTraP2, band interpolation and Boltzmann transport, 5 runs (10 atoms, 4 bands): from 3 s (75 irreducible k-points) to 37 s (2,574 irreducible k-points) on 4 vCPUs (AMD EPYC), summing to 53 s.", "Together these used 67 vCPU-minutes."]}}